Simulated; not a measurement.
{"material": "amorphous Al₅₃B₂₆Na₁₂Si₉ oxide", "nominal_atomic_percent": {"Al": 21.86, "B": 10.72, "Na": 4.95, "O": 58.76, "Si": 3.71}, "how_its_cells_were_made": "The learned potential PET-MAD-S 1.6 cooled 6 melts of about 100 atoms (starting temperature 3400 to 4000 K) at 92 to 110 K/ps, with its pressure corrected to DFT's, to 45% of their starting temperature, and then to 300 K in a few ps. VASP, in r²SCAN+rVV10 without spin, then relaxed each glass's atoms and volume at 0 K. Springs kept the hot anions from pairing. So fast a quench leaves more disorder than a real glass has, and the composition may really crystallise or unmix.", "cell": "Number 2 of 6. One cell's values scatter about the glass's.", "atoms_in_the_cell": {"Al": 22, "B": 11, "Na": 5, "O": 60, "Si": 4}, "structure": {"method": "A learned potential's quench, last relaxed in r²SCAN+rVV10 by our DFT code.", "cubic_cell_side_angstrom": 10.732, "positions_angstrom": {"Al": [[5.16, 8.59, 6.69], [3.73, 3.81, 3.74], [1.41, 6.02, 7.99], [3.24, 5.96, 1.28], [3.57, 7.49, 9.44], [1.7, 2.15, 5.77], [2.42, 8.78, 5.75], [9.43, 5.26, 9.78], [6.5, 10.58, 2.95], [1.01, 9.21, 8.59], [4.27, 6.03, 6.67], [1.0, 9.21, 2.69], [9.27, 7.66, 1.44], [0.25, 10.13, 5.46], [7.08, 6.7, 5.0], [9.75, 1.19, 3.69], [3.72, 8.9, 1.64], [1.0, 4.39, 0.0], [0.67, 6.04, 2.66], [6.19, 1.46, 0.08], [3.5, 2.97, 0.91], [5.86, 9.08, 0.22]], "B": [[8.73, 8.91, 5.17], [9.15, 10.21, 2.04], [6.23, 3.82, 7.19], [6.84, 6.58, 1.15], [5.15, 2.14, 2.48], [1.33, 1.06, 8.23], [2.71, 6.07, 4.78], [7.41, 3.27, 9.32], [10.39, 2.62, 7.29], [9.6, 7.67, 9.4], [6.7, 10.68, 5.92]], "Na": [[7.96, 0.13, 8.61], [1.11, 0.89, 0.7], [3.65, 3.23, 8.43], [10.11, 4.59, 5.12], [5.8, 5.59, 9.52]], "O": [[0.2, 6.38, 6.77], [3.82, 5.26, 4.8], [8.79, 2.35, 4.62], [7.91, 4.54, 9.42], [3.84, 1.93, 2.35], [2.87, 2.76, 4.74], [7.9, 3.7, 2.09], [10.45, 10.46, 2.48], [1.61, 5.82, 4.06], [4.59, 7.5, 8.02], [0.04, 7.7, 2.38], [9.33, 10.12, 4.88], [9.63, 6.94, 10.58], [5.6, 7.11, 5.81], [10.07, 4.96, 2.89], [10.19, 2.33, 2.36], [6.51, 3.02, 8.3], [2.82, 7.08, 5.72], [4.13, 8.75, 10.6], [1.49, 0.06, 9.17], [1.31, 9.15, 4.41], [7.49, 0.95, 6.49], [0.5, 1.05, 4.93], [5.47, 9.44, 1.99], [3.87, 9.54, 6.1], [6.55, 9.64, 6.78], [4.82, 2.55, 10.62], [6.04, 5.44, 1.39], [2.01, 3.0, 0.04], [6.25, 0.05, 4.63], [6.11, 1.33, 1.95], [0.02, 1.62, 8.19], [7.85, 8.23, 4.42], [8.25, 0.24, 2.71], [7.63, 2.27, 10.21], [8.81, 9.29, 1.13], [5.52, 3.34, 3.15], [9.03, 6.81, 8.45], [2.89, 5.29, 7.58], [2.27, 9.83, 1.75], [1.09, 9.44, 6.84], [6.53, 7.45, 0.14], [9.98, 4.15, 0.44], [0.52, 3.27, 6.49], [3.38, 7.35, 2.28], [8.39, 6.0, 6.0], [7.95, 6.68, 1.9], [2.25, 1.45, 7.33], [6.76, 5.42, 3.93], [9.28, 8.42, 6.36], [0.42, 5.09, 9.2], [1.44, 5.66, 1.13], [9.04, 2.89, 7.21], [5.4, 4.83, 7.35], [6.39, 10.55, 10.27], [6.78, 3.44, 5.99], [10.11, 8.87, 9.17], [3.48, 4.39, 2.04], [1.87, 7.67, 8.83], [3.69, 6.01, 10.35]], "Si": [[8.02, 2.4, 6.01], [9.42, 6.87, 6.83], [6.65, 4.54, 2.66], [9.51, 3.73, 1.99]]}}, "density": {"method": "The volume that VASP's r²SCAN+rVV10 gave after the learned potential's quench.", "known_error": "It was 4% from the measured density (root mean square) in 45 oxide glasses and dense films.", "g_per_cm3": 2.55}, "thermal_conductivity": {"method": "Calculated by the harmonic theory of Allen and Feldman, in r²SCAN+rVV10 without spin, by our plane-wave PAW DFT code. That relaxed the cell's atoms again at its volume, to 0.003 eV/Å, and found its force constants by perturbation theory, at 500 eV and Γ. They were interpolated to 4×4×4 wavevectors, with the long-ranged forces of the Born charges. A mode's diffusivity sums its couplings to the others by the heat flux, and we gave that sum's delta function a Gaussian's standard deviation of 1.5 meV, which is four spacings of the lower half of the modes. The modes have Bose–Einstein statistics, and the structure is frozen at every temperature. Anharmonicity, the long free paths of sound waves, any electrons' heat and a film's interfaces are left out.", "known_error": "It usually reads low, and it failed its check on films. For about 55 bulk oxide glasses at room temperature, it gave a median 0.8 of the measured value, and 0.65 to 1.1 for eight in ten. About a quarter of those were measured as diffusivities, which we multiplied by our own heat capacities. For 19 oxide and nitride films the median was 0.8 too, but that range was 0.5 to 1.6, and it predicted the changes between one laboratory's films no better than assuming none. In–Zn and In–Ga–Zn oxides read 0.45 to 0.75, and no oxide of Hf or Zr could be checked. Other temperatures are nearly unchecked, and the cold values can be much lower still, as Si₃N₄'s was at 100 K.", "at_300_k_w_per_m_k": 0.884, "along_x_y_and_z_at_300_k_w_per_m_k": [0.966, 0.888, 0.799], "by_temperature_w_per_m_k": {"100 K": 0.433, "150 K": 0.609, "200 K": 0.733, "250 K": 0.82, "300 K": 0.884, "400 K": 0.968, "500 K": 1.02, "600 K": 1.05}}, "dielectric_response": {"method": "Perturbation theory in r²SCAN+rVV10 by our DFT code, on a shifted 2×2×2 mesh, with the ions' part from the harmonic modes at Γ. One soft mode can dominate that part in a cell.", "known_error": "These weren't themselves checked against measurements. In 356 oxide cells both constants were a median 2% above those of a method in VASP, whose static constant erred by about 25% against measured oxides. That one was 1.6 to 1.8 times too high for five of nine films with much La or Zr, and only 0.4 to 0.6 of the four highest measured constants, those of Nb₂O₅, SrTa₂O₆, LaLuO₃ and a bismuth borate.", "electronic_dielectric_constant": 2.44, "static_dielectric_constant": 6.73, "mean_born_charges_e": {"Al": 2.63, "B": 2.06, "Na": 1.12, "O": -1.65, "Si": 3.17}}, "run_times": ["r²SCAN+rVV10 relaxation, perturbation theory with a field and Allen–Feldman sums in our DFT code (102 atoms): 395 s on 16 vCPUs (AMD EPYC)."]}